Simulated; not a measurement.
{"formula": "Li4MoO5", "space_group": "P-1", "property": "band gap", "method": {"name": "HSE06, without phonons or spin–orbit coupling, but for the values that name the coupling", "program": "dft"}, "notes": ["HSE06's band edges were sought on its k-mesh, at points where the ground state's bands lie at or near their edges, and where its own levels pointed to a narrower gap. So a place that symmetry doesn't fix is usually taken from those bands, and is only rough.", "Coordinates of k are in the reciprocal axes of the conventional cell.", "The remaining notes are on the crystal's structure and ground state.", "A real form can lie above another if it is made at high pressure or temperature. DFT can also misrank two forms, as r²SCAN puts rutile above anatase, and hcp Co above bcc."], "structure": {"cell": {"a": 5.045, "b": 5.111, "c": 7.652, "alpha": 107.93, "beta": 102.26, "gamma": 101.52}, "sites": [["Li", "1a", 0, 0, 0], ["Li", "1f", 0.5, 0, 0.5], ["Li", "2i", 0.0784, 0.1872, 0.703], ["Li", "2i", 0.1878, 0.3844, 0.3886], ["Li", "2i", 0.2809, 0.6046, 0.0986], ["Mo", "2i", 0.3979, 0.7678, 0.7824], ["O", "2i", 0.0755, 0.6069, 0.8447], ["O", "2i", 0.1696, 0.8125, 0.5753], ["O", "2i", 0.2759, 0.0129, 0.2479], ["O", "2i", 0.3688, 0.1782, 0.9595], ["O", "2i", 0.4504, 0.4259, 0.6614]], "relaxed_in": "r²SCAN", "starting_structure": "a measured one from the Crystallography Open Database"}, "values": {"band_gap_eV": 4.2, "gap_type": "indirect", "valence_top_at": "zone-boundary point k = (0.5, 0, −0.5)", "conduction_bottom_at": "near k = (0.28, 0.33, −0.37)", "least_direct_gap_eV": 4.25, "least_direct_gap_at": "near k = (0.25, 0.29, −0.25)", "band_gap_with_spin_orbit_eV": 4.2}, "ground_state": {"method": "r²SCAN", "program": "dft", "energy_above_hull_meV_per_atom": 11, "band_gap_eV": 3.14, "magnetic_order": "none"}, "notes_on_the_results": {"notes": ["Spin–orbit coupling doesn't change the gap in r²SCAN on this structure, and so is taken not to change HSE06's.", "The remaining notes are on the crystal's structure and ground state.", "The crystal lies 11 meV per atom above another structure of this formula, one from OQMD in space group C2/c."], "on_the_method": {"known_error": "In our tests on 35 oxides of early transition metals to which it gave over 4 eV, HSE06's gap was always wider than the measured one, mostly an edge of absorption, by 1.0 eV on average."}}, "run_times": {"this_property": ["HSE06 single point with band energies (20 atoms, 40 k-points, bands at 8 k-points): 24 s on 16 vCPUs (AMD EPYC).", "r²SCAN+SOC single point with band energies (20 atoms, 60 k-points, with a search for the band edges over many further k-points): 15 s on 16 vCPUs (AMD EPYC).", "Together these used 10 vCPU-minutes.", "Of these, the runs added for a study of the band edges with spin–orbit coupling (methods run: r²SCAN+SOC) used 4.0 vCPU-minutes.", "A calculation may also rest on runs that weren't added for it."]}}